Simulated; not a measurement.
{"material": "amorphous Si₆₉Al₃₁ oxynitride with 50% N", "nominal_atomic_percent": {"Al": 12.52, "N": 29.81, "O": 29.81, "Si": 27.87}, "how_its_cells_were_made": "The learned potential PET-MAD-S 1.6 cooled 6 melts of about 104 atoms (starting temperature 3800 to 4200 K) at 84 to 93 K/ps, with its pressure corrected to DFT's, to 45% of their starting temperature, and then to 300 K in a few ps. VASP, in r²SCAN+rVV10 without spin, then relaxed each glass's atoms and volume at 0 K. Springs kept the hot anions from pairing. So fast a quench leaves more disorder than a real glass has, and the composition may really crystallise or unmix.", "cells": 6, "density": {"method": "The volume that VASP's r²SCAN+rVV10 gave after the learned potential's quench.", "known_error": "It was 4% from the measured density (root mean square) in 45 oxide glasses and dense films.", "g_per_cm3": 2.96}, "thermal_conductivity": {"method": "Calculated by the harmonic theory of Allen and Feldman, in r²SCAN+rVV10 without spin, by our plane-wave PAW DFT code. That relaxed each cell's atoms again at its volume, to 0.003 eV/Å, and found its force constants by perturbation theory, at 500 eV and Γ. They were interpolated to 4×4×4 wavevectors, with the long-ranged forces of the Born charges. A mode's diffusivity sums its couplings to the others by the heat flux, and we gave that sum's delta function a Gaussian's standard deviation of 1.6 meV, which is four spacings of the lower half of the modes. The modes have Bose–Einstein statistics, and the structure is frozen at every temperature. Anharmonicity, the long free paths of sound waves, any electrons' heat and a film's interfaces are left out.", "known_error": "It usually reads low, and it failed its check on films. For about 55 bulk oxide glasses at room temperature, it gave a median 0.8 of the measured value, and 0.65 to 1.1 for eight in ten. About a quarter of those were measured as diffusivities, which we multiplied by our own heat capacities. For 19 oxide and nitride films the median was 0.8 too, but that range was 0.5 to 1.6, and it predicted the changes between one laboratory's films no better than assuming none. In–Zn and In–Ga–Zn oxides read 0.45 to 0.75, and no oxide of Hf or Zr could be checked. Other temperatures are nearly unchecked, and the cold values can be much lower still, as Si₃N₄'s was at 100 K.", "numerical_tests": "In tests on three to fourteen oxide cells each, other k-points, a higher cutoff or HSE06 moved the value at 300 K by under 2%. Twice the atoms moved Al₂O₃'s by 2%, and SiO₂'s by −1 ± 8%. VASP's force constants, with our own sum, agreed within 3% in two cells.", "cautions": ["Some of these results are doubtful; see the notes after them."], "at_300_k_w_per_m_k": 1.28, "its_standard_error_over_the_cells": 0.03, "by_cell_at_300_k_w_per_m_k": {"1": 1.18, "2": 1.33, "3": 1.33, "4": 1.22, "5": 1.24, "6": 1.37}, "thermal_diffusivity_at_300_k_mm2_per_s": 0.595, "by_temperature_w_per_m_k": {"100 K": 0.491, "150 K": 0.777, "200 K": 0.995, "250 K": 1.16, "300 K": 1.28, "400 K": 1.44, "500 K": 1.54, "600 K": 1.6}, "notes_on_the_results": {"cautions": ["In every cell, halving or doubling the Gaussian changes the value at 100 K by 10 to 13%."]}}, "minimum_thermal_conductivity": {"method": "Cahill and Pohl's formula, for comparison, with the speeds of sound from Voigt's averages of VASP's r²SCAN+rVV10 elastic constants. For those a learned potential proposed how the ions follow a strain.", "known_error": "For about 75 oxides and nitrides, the value at 300 K was a median 1.0 times the measured one, and 0.7 to 1.6 for eight in ten. Such cells' Young's moduli average about a fifth under the measured ones, so the speeds are probably a tenth low.", "longitudinal_and_transverse_speeds_km_per_s": [8.63, 4.91], "at_300_k_w_per_m_k": 1.5, "at_high_temperature_w_per_m_k": 2.0}, "thermodynamics": {"method": "Our harmonic sums over the same r²SCAN+rVV10 modes of our DFT code, at constant volume.", "known_error": "They weren't checked against measurements. They leave out anharmonicity, expansion, the glass transition and the configurational entropy.", "heat_capacity_j_per_g_k": {"100 K": 0.199, "150 K": 0.358, "200 K": 0.501, "250 K": 0.623, "300 K": 0.725, "400 K": 0.876, "500 K": 0.976, "600 K": 1.04}, "vibrational_entropy_at_300_k_j_per_k_and_mole_of_atoms": 11.7, "zero_point_energy_mev_per_atom": 104.0}, "vibrations": {"method": "Our sums over the same harmonic r²SCAN+rVV10 modes and Allen–Feldman diffusivities of our DFT code, with the cells pooled. A participation ratio is 1 where all atoms share a mode's energy equally.", "known_error": "They weren't checked against measurements. In four cells of various glasses, VASP's wavenumbers agreed within about 5 cm⁻¹ (root mean square). So small a cell describes the lowest band poorly, and overstates a localised mode's participation ratio.", "columns": ["per cent of the modes", "their mean diffusivity in mm²/s", "per cent of the conductivity at 300 K", "their mean participation ratio at Γ", "per cent of the infrared intensity at Γ, by the Born charges of every cell"], "by_wavenumber_per_cm": {"0 to 100": [1.7, 1.76, 8.4, 0.31, 0.1], "100 to 200": [9.2, 0.824, 20.8, 0.45, 0.9], "200 to 300": [13.1, 0.708, 23.5, 0.46, 2.3], "300 to 400": [13.7, 0.629, 19.7, 0.48, 5.0], "400 to 500": [11.7, 0.514, 11.9, 0.47, 7.9], "500 to 600": [8.9, 0.428, 6.3, 0.41, 7.1], "600 to 700": [8.5, 0.335, 3.9, 0.35, 8.7], "700 to 800": [8.5, 0.23, 2.1, 0.28, 14.1], "800 to 900": [7.2, 0.22, 1.3, 0.21, 18.0], "900 to 1000": [6.9, 0.209, 0.9, 0.17, 16.5], "1000 to 1100": [6.2, 0.234, 0.7, 0.16, 12.4], "1100 to 1200": [3.6, 0.24, 0.3, 0.1, 5.5], "1200 to 1300": [0.9, 0.091, 0.0, 0.04, 1.4]}}, "dielectric_response": {"method": "Perturbation theory in r²SCAN+rVV10 by our DFT code, on a shifted 2×2×2 mesh, with the ions' part from the harmonic modes at Γ. One soft mode can dominate that part in a cell, so these are medians over every cell.", "known_error": "These weren't themselves checked against measurements. In 356 oxide cells both constants were a median 2% above those of a method in VASP, whose static constant erred by about 25% against measured oxides. That one was 1.6 to 1.8 times too high for five of nine films with much La or Zr, and only 0.4 to 0.6 of the four highest measured constants, those of Nb₂O₅, SrTa₂O₆, LaLuO₃ and a bismuth borate.", "electronic_dielectric_constant": 3.32, "static_dielectric_constant": 7.7, "mean_born_charges_e": {"Al": 2.81, "N": -2.27, "O": -1.92, "Si": 3.22}}, "run_times": ["r²SCAN+rVV10 relaxation, perturbation theory with a field and Allen–Feldman sums in our DFT code, 6 runs (104 atoms): 327 to 412 s each on 16 vCPUs (AMD EPYC)."]}